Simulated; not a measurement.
{"formula": "Ba2HfO4", "space_group": "I4/mmm", "property": "point defect", "of": {"defect": "N on O's site", "site": ["O", "4c", 0, 0.5, 0]}, "method": {"name": "r²SCAN supercell at one k-point, searched from several starting structures in PBEsol, relaxed in VASP, given its energies by single points in our DFT code, corrected for its size, and set against HSE06's band edges", "program": "VASP 6.6.1 for the supercells' structures, with our DFT code for their energies, our DFT code for the band edges and the permittivity, our DFT code for the search for higher spins, and pydefect 0.10.1 for the correction", "known_error": "Twenty-four acceptors' levels were 0.26 eV from measured ones on average, and mostly too deep; formation energies were 0.5 eV off for Schottky and Frenkel pairs, nearly all in halides, and a like calculation of neutral oxygen vacancies was 0.8 eV off. All those tests but the oxygen vacancies' had VASP's energies for the supercells, and not our DFT code's. For those energies the cells weren't relaxed again in our DFT code, which would usually change the energies only slightly. A capture's relaxation and emission peak are more sensitive to that."}, "notes": ["The remaining notes are on the crystal's structure and ground state.", "The gap in r²SCAN is typically 20 to 30% too narrow, by our tests."], "values": {"host_band_gap_eV": 4.85, "stable_charges": [1, 0, -1], "transition_levels": [{"charges": "+1/0", "above_valence_band_eV": null, "below_conduction_band_eV": null}, {"charges": "0/-1", "above_valence_band_eV": 1.86, "below_conduction_band_eV": 2.99}], "formation_energy_with_fermi_level_at_valence_band_top_eV": {"+1": null, "0": 1.75, "-1": 3.62}, "formation_energy_with_fermi_level_in_mid_gap_eV": 1.19, "growth_for_these_energies": {"favours_the_defect": "most", "chemical_potentials_from_elements_at_0_K_eV": {"N": -1.03, "O": -4.73}, "in_equilibrium_with": ["N₂ gas at 1000 K and 1 bar", "solid BaO from the Materials Project", "solid BaHfN₂ from the Materials Project"]}, "unpaired_electrons": {"+1": null, "0": 1, "-1": 0}, "capture_of_a_carrier": {"charge_before": 0, "captures": "electron", "zero_phonon_line_eV": 2.99, "relaxation_energy_eV": null, "mean_phonon_energy_meV": null, "huang_rhys_factor": null, "classical_barrier_to_nonradiative_capture_eV": null, "emission_peak_if_radiative_eV": null, "emission_width_at_300_K_eV": null}}, "structure": {"cell": {"a": 4.166, "c": 13.482}, "sites": [["Ba", "4e", 0, 0, 0.3524], ["Hf", "2a", 0, 0, 0], ["O", "4c", 0, 0.5, 0], ["O", "4e", 0, 0, 0.1561]], "relaxed_in": "r²SCAN", "starting_structure": "a calculated one from the Materials Project"}, "ground_state": {"method": "r²SCAN", "program": "our DFT code", "energy_above_hull_meV_per_atom": 0, "magnetic_order": "none"}, "notes_on_the_results": {"notes": ["Charges from +1 to −1 were calculated, in a supercell of 63 atoms whose images lie 11.1 Å apart. There, at one mean-value k-point, away from Γ, VASP relaxed eight defect structures with PBEsol, and then, with r²SCAN, the best at each charge that the defect held. A relaxation stops, often at its first step in the second functional, once it is predicted to gain under 4 meV more in the first or 8 meV in the second, and that gain is counted. One that runs out of steps may have up to 50 meV left. The size correction (after Kumagai and Oba) uses a static permittivity of 19 to 34 by axis. Of two sites it is on the one that is lowest at a charge of −1, by 0.39 eV in PBEsol. Its other charges were started only there, and on another site its levels may differ.", "Aligned by the mean electrostatic potential, HSE06's valence-band top lies 0.73 eV below r²SCAN's, and its conduction-band bottom 0.28 eV above r²SCAN's, whose gap is 3.84 eV with the supercell's settings. These values leave out spin–orbit coupling, which hardly changes the ground state's gap. Unless it is said below, a deep level stays put while those edges move, so its depth changes by that edge's shift.", "The formation energies and levels are from single points in our DFT code with r²SCAN, at the same k-point, on the structures that VASP relaxed: the perfect cell's and the defect's at charges of +1, 0 and −1. The elements' energies are our DFT code's too, as the chemical potentials are. The structures, the spins, the orbitals that decide which states count and the relaxation that follows a capture are VASP's. So are r²SCAN's own gap and band edges above.", "At a charge of −1, it has 2 Hf at 2.04 Å and 4 Ba at 2.86 Å, where O had 2 Hf at 2.08 Å and 4 Ba at 2.88 Å. At a charge of 0, with one unpaired electron and 63% of the atoms' spin on one N, it has 2 Hf at 2.12 Å and 4 Ba at 2.91 Å, where O had 2 Hf at 2.08 Å and 4 Ba at 2.88 Å. At a charge of +1, with two unpaired electrons and 61% of the atoms' spin on one N, it has 2 Hf at 2.19 Å and 4 Ba at 2.92 Å, where O had 2 Hf at 2.08 Å and 4 Ba at 2.88 Å.", "Where a closed shell's last filled and first empty orbitals lay close in energy and were at least partly localised, our DFT code relaxed it in r²SCAN both without spin and as a triplet. For the charge of +1, where they lay 0.46 eV apart, the triplet was then relaxed in VASP too, and there it lies 0.58 eV lower than the closed shell, and so takes its place. No state with opposed spins and no net moment was sought.", "At a charge of 0 the defect can capture an electron from the conduction-band bottom, which frees 2.99 eV. The energy that the atoms then give to phonons is too sensitive to the small forces that were left on the initial structure, so it isn't given, and nor is what follows from it. Any error in HSE06's gap passes into these energies.", "N₂ and O₂ are taken as no richer than at 1000 K and 1 bar, and all else is at 0 K. With the Fermi level less than 1.24 eV below the conduction-band bottom its energy is below zero, so it would form until it had pushed the Fermi level back.", "Each charge's spin was chosen in PBEsol, unless a triplet was run as above, and at a k-point that splits degenerate levels, so a higher one may be the true one. Only the nearest neighbours are listed, so longer bonds may be left out. HSE06 often makes so wide a gap too narrow, by a few tenths of an eV or, in the widest, by over 2 eV, so levels may lie further from one edge or both than is given, and one just inside the true gap may be missed. The edges' error also passes into the formation energies of charged states, and of those with a shallow or localised carrier.", "With two or more holes, this defect may have a lower structure than the search found, since the atoms around it can then bond or move in more ways than were tried. So the values that this is likeliest to change aren't given, and the others are for the structures that were found."]}, "run_times": {"this_property": ["Our DFT code, r²SCAN single point, 5 runs: from 5 s (7 atoms, 72 k-points) to 75 s (63 atoms, 1 k-point, spin-polarised) on 4 vCPUs, summing to 3.3 min.", "Our DFT code, HSE06 single point with band energies (7 atoms, 75 k-points, bands at 6 k-points): 46 s on 16 vCPUs (AMD EPYC).", "Our DFT code, r²SCAN single point with band energies (7 atoms, 147 k-points, bands at 4 k-points): 6 s on 4 vCPUs (AMD EPYC).", "Our DFT code, r²SCAN DFPT Γ-point phonons, permittivity and Born charges with their ground state (7 atoms, 72 k-points, further k-points of its own for the field's response): 35 s on 4 vCPUs (AMD EPYC).", "pydefect, finite-size charge corrections, 11 runs: 1 to 3 s each on 4 vCPUs (AMD EPYC), summing to 22 s.", "Our DFT code, r²SCAN relaxation of a supercell's atoms, to compare its spins, 2 runs (63 atoms, 1 k-point): 1.9 min (3 steps) and 6.6 min (spin-polarised, 6 steps) on 4 vCPUs (Intel Xeon).", "Its runs, timed or not, include those on the perfect crystal, and any on an element, but not those behind its hull of competing phases."]}}